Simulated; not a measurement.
{"formula": "Ba5Mg", "space_group": "P4/mmm", "property": "magnetic moments under pressure", "method": {"name": "r²SCAN, from cells of slightly less and more volume with the shape and atoms relaxed, at 0 K", "program": "dft", "known_error": "In our tests of r²SCAN on three strongly magnetic metals, the net moment's fall with pressure was within 12% of the measured one in two of them, but three times too small in YFe₂, and in 29 crystals whose d ln m/d ln V was 1 or more, another meta-GGA found no magnetic order in half, and typically differed by a factor of two in the rest."}, "caution": "The crystal's structure or ground state is in some doubt; see the notes after the results.", "values": {"log_moment_slope_with_log_volume": 0.23, "hydrostatic_bulk_modulus_GPa": 9.7}, "structure": {"cell": {"a": 4.403, "c": 18.407}, "sites": [["Ba", "1a", 0, 0, 0], ["Ba", "2g", 0, 0, 0.3845], ["Ba", "2h", 0.5, 0.5, 0.1895], ["Mg", "1d", 0.5, 0.5, 0.5]], "relaxed_in": "r²SCAN", "starting_structure": "a calculated one from the Alexandria database"}, "ground_state": {"method": "r²SCAN", "program": "dft", "energy_above_hull_meV_per_atom": 0, "magnetic_order": "ferrimagnetic", "kind_of_order_is_decided_in_this_method": false}, "notes_on_the_results": {"notes": ["With 2% less and more volume (steps of 0.02 in ln V), and the shape and atoms relaxed, in the same magnetic order, the pressure changes by +0.20 and −0.19 GPa, which is a bulk modulus of 9.7 GPa. Each 1% of volume changes a by 0.34% and c by 0.33%.", "The integral of the spin density's size, which is 0.49 μB per atom, changes by −0.52% when squeezed and by +0.40% when stretched, so d ln m/d ln V is 0.23. The net moment changes by −0.025 and +0.020 μB per formula unit.", "The remaining notes are on the crystal's structure and ground state.", "DFT often gives a metal weak moments that the real one lacks, so this one's may not be real."]}, "run_times": {"this_property": ["r²SCAN relaxation in a fixed cell, 5 runs (6 atoms, 256 k-points, spin-polarised): from 15 s (1 step) to 40 s (3 steps) on 16 vCPUs, summing to 1.9 min."]}}